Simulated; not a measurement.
{"formula": "Ti2MnAg", "space_group": "P4/mmm", "property": "plasma frequency and Fermi velocity", "method": {"name": "r²SCAN", "program": "The DFT code and BoltzTraP2 26.3.1", "known_error": "In our tests on 28 metals, its plasma frequencies missed the measured ones by 13% in the median and were mostly too high, most of all in the magnets Fe and FeSn, at 1.7 and 2.6 times the measured."}, "notes": ["BoltzTraP2 interpolated the bands from 720 irreducible k-points. The sums over the Fermi surface are at 300 K, without spin–orbit coupling. The plasma frequency is Drude's, unscreened. All electrons are taken to have one mean free path λ, which isn't calculated. Correlations that make electrons heavier are left out."], "structure": {"cell": {"a": 2.954, "c": 6.943}, "sites": [["Ti", "2g", 0, 0, 0.2052], ["Mn", "1c", 0.5, 0.5, 0], ["Ag", "1d", 0.5, 0.5, 0.5]], "relaxed_in": "r²SCAN", "starting_structure": "a calculated one from the Alexandria database"}, "values": {"plasma_frequency_eV": 3.89, "rms_fermi_velocity_1e5_m_per_s": 3.67, "resistivity_times_mean_free_path_1e-16_ohm_m2": 13.1, "lowest_plasma_frequency_eV": 3.45, "highest_plasma_frequency_eV": 4.08, "resistivity_times_mean_free_path_along_best_axis_1e-16_ohm_m2": 12.1, "resistivity_times_mean_free_path_along_worst_axis_1e-16_ohm_m2": 15.5}, "ground_state": {"method": "r²SCAN", "program": "dft", "energy_above_hull_meV_per_atom": 33, "magnetic_order": "none"}, "notes_on_the_results": {"notes": ["The plasma frequency is 4.08 eV in the ab plane and 3.45 along c, with a root mean square of 3.89. On their own k-mesh, these sums have 0.65 states per eV and atom at the Fermi level.", "The resistivity times λ is 12.1 × 10⁻¹⁶ Ω m² in the ab plane and 15.5 along c, with a harmonic mean of 13.1."]}, "run_times": {"this_property": ["r²SCAN single point with band energies, 5 runs (4 atoms, 726 k-points): from 7 s (bands at 126 k-points) to 12 s (bands at 720 k-points) on 4 vCPUs (AMD EPYC), summing to 47 s.", "BoltzTraP2, band interpolation and Boltzmann transport, 3 runs (4 atoms, 4 bands): from 9 s (126 irreducible k-points) to 12 s (720 irreducible k-points) on 4 vCPUs (AMD EPYC), summing to 30 s.", "Together these used 5.1 vCPU-minutes."]}}